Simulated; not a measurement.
{"formula": "Co2Ni2Ga", "space_group": "R-3m", "property": "relaxed structure and formation energy", "method": {"name": "r²SCAN", "program": "dft", "known_error": "On magnetic metals in our tests, it missed measured formation enthalpies by 0.08 eV per atom and volumes by 2% on average. Its competing phases and elements may have used any of our builds. Put on one zero, their energies agreed within 0.13 meV per atom in nine of ten, but about one magnetic run in fifty ended in another state."}, "notes": ["A learned potential took the relaxation's first steps, and DFT finished it. No distortion of lower symmetry was looked for, except any that an order of spins or orbitals brings, so the crystal may be unstable against one.", "The hull is built from a list of measured and predicted phases of these elements, in the same method. Most of those were relaxed by a learned potential and then loosely by DFT, which in a few left the potential's cell as it was.", "In our tests the cohesive energies of 22 transition metals missed by 0.4 eV per atom on average, and a compound carries its elements' errors in proportion.", "The states at the Fermi level are averaged over about 0.1 eV.", "The formation energy is relative to ferromagnetic fcc Co (lower in r²SCAN than its usual form), ferromagnetic fcc Ni and α-Ga.", "Our list of phases has no other structure of this formula, so none was compared.", "r²SCAN puts the magnetic metals Cr, Fe and Co too low in energy beside many of their compounds, so one that has been made can seem unstable, most of all where that element is among its competing phases. In our tests, the formation energies of CoSb, Co₂P, Zr₂Co, HfCo₂, FeGe, FeSi and Cr₃Si lay about 0.1 to 0.2 eV per atom above measured ones, but those of Pt's alloys with Cr or Fe (CrPt₃, FePt, FePt₃ and Fe₃Pt) lay about as far below.", "r²SCAN can give a metal moments that are too large, or that the real one lacks, and can choose the wrong order."], "caution": "Some of these results are doubtful; see the notes after them.", "structure": {"cell": {"a": 3.978, "c": 12.423}, "sites": [["Co", "6c", 0, 0, 0.1962], ["Ni", "6c", 0, 0, 0.3997], ["Ga", "3a", 0, 0, 0]], "relaxed_in": "r²SCAN", "before_relaxation": {"source": "a calculated one from the Alexandria database", "space_group": "C2/m", "cell": {"a": 7.87, "b": 3.586, "c": 5.552, "beta": 133.24}, "sites": [["Co", "4i", 0.1903, 0, 0.5844], ["Ni", "4i", 0.4014, 0, 0.2023], ["Ga", "2a", 0, 0, 0]]}}, "values": {"formation_energy_eV_per_atom": -0.106, "energy_above_hull_meV_per_atom": 94, "cohesive_energy_eV_per_atom": 4.43, "band_gap_eV": 0.0, "states_at_fermi_level_per_eV_per_atom": 0.55, "unenhanced_sommerfeld_coefficient_mJ_per_K2_per_mol_of_atoms": 1.31, "density_g_per_cm3": 8.93, "volume_Å3_per_atom": 11.35, "magnetic_order": "antiferromagnetic", "kind_of_order_is_decided_in_this_method": true, "net_moment_μB_per_formula_unit": 0.0, "dimensions_of_bonding": 3, "is_polar": false, "nearest_neighbours_Å": {"Co–Co": 2.41, "Co–Ga": 2.44, "Ni–Ga": 2.44}, "neighbours": {"Co": "3 Co at 2.41 Å, 4 Ga (1 at 2.44 and 3 at 2.86 Å) and 7 Ni (3 at 2.46, 1 at 2.53 and 3 at 2.81 Å)", "Ni": "3 Ga at 2.44 Å, 7 Co (3 at 2.46, 1 at 2.53 and 3 at 2.81 Å) and 4 Ni (1 at 2.49 and 3 at 2.83 Å)", "Ga": "8 Co (2 at 2.44 and 6 at 2.86 Å) and 6 Ni at 2.44 Å"}, "shortest_distances_of_other_pairs_Å": {"Ga–Ga": 3.98}, "lowest_mixture_of_other_formulas": [{"formula": "Ni2Ga", "space_group": "Pmma", "share_of_atoms": 0.6, "formation_energy_eV_per_atom": -0.333, "structure_is_by_analogy": true}, {"formula": "Co", "share_of_atoms": 0.4}], "energy_above_that_mixture_meV_per_atom": 94}, "notes_on_the_results": {"notes": ["The crystal's relaxation moved far from the starting structure.", "The crystal's relaxation began in space group C2/m with 5 atoms in the primitive cell, and ended within 0.03 Å of the higher symmetry of space group R-3m."]}, "run_times": {"relaxation_and_ground_state": ["The learned potential PET-OMat, first guess at the structure, which DFT may not use (5 atoms): 8 s on 4 vCPUs (AMD EPYC).", "r²SCAN single point, 19 runs: from 7 s (10 atoms, 100 k-points, spin-polarised) to 23 s (5 atoms, 560 k-points, spin-polarised, light settings) on 4 vCPUs (AMD EPYC), summing to 4.2 min.", "r²SCAN single point, 20 runs (spin-polarised): from 7 s (10 atoms, 300 k-points, light settings) to 23 s (10 atoms, 756 k-points) on 16 vCPUs (AMD EPYC), summing to 3.7 min.", "r²SCAN relaxation, 9 runs (spin-polarised): from 13 s (10 atoms, 336 k-points, 3 steps) to 33 s (10 atoms, 768 k-points, 5 steps) on 16 vCPUs (AMD EPYC), summing to 3.5 min.", "r²SCAN single point with band energies, 2 runs (10 atoms, 768 k-points, bands at 287 k-points, spin-polarised): 29 to 30 s each on 16 vCPUs (AMD EPYC).", "Together these used 2.5 vCPU-hours."]}}